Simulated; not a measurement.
{"material": "amorphous B₀.₈Mg₀.₂O₁.₄ on GaN", "family": "amorphous insulators on GaN and silicon carbide", "design": {"channel": "GaN", "host": "B", "guest": "Mg", "share": 0.2, "nitrogen": 0}, "what": "one cell of amorphous B₀.₈Mg₀.₂O₁.₄", "formula": "Mg11B44O77", "method": "Quenched from the melt with the learned potential PET-MAD, which also gave the vibrations, and relaxed with its cell in r²SCAN (our DFT code). The gap with vibrations is from one snapshot, so its difference from the gap at rest is noisy. A gap is at Γ. It passes over one filled level for every 20 anions, and up to as many empty ones that are spread over fewer than ten atoms. The optical permittivity is from r²SCAN in VASP.", "check_against_measurements": {"summary": "Barriers for holes were compared with 18 photoemission values from three groups, mostly of simple oxides on GaN. A change of insulator within one group's values was 0.63 eV off, against 1.03 eV for predicting no change, but among the metal oxides alone it was hardly better than predicting no change. Barriers for electrons failed the same check (1.6 eV off, no better than no change), and oxynitrides, the interface's own dipole and the other properties are unchecked.", "properties": {"barrier for holes": {"bar": "missed, with an error in a change of 0.63 eV, where 0.5 was allowed and predicting no change gives 1.03", "least_change_taken_as_resolved": "0.65 eV"}}, "failed": {"barrier for electrons": "an error in a change of 1.63 eV, against a bar of 0.50 and 1.60 for predicting no change"}}, "known_limit": "Against 12 measured cases on GaN and SiC, ten of this method's conduction edges were within about 0.8 eV, as often high as low. MgO's was about 3 eV too low, and that of an oxide of Al and Ti 1.5 eV too high. So a change in the barrier for electrons between insulators was no better than predicting none.", "caveats": ["By our own rule, a cell is partly crystallised if its cations' strongest Bragg peak is over half a perfect crystal's. Glassy ones have 0.15 to 0.4 of it, and some lie between.", "The hybrid's gaps of these glasses can miss those of real films by about 2 eV either way. Silica's is 9.9 eV against a measured 8.9 (Afanas'ev and Stesmans, 2000), and MgO's barriers on GaN are 2.3 eV for holes and 0.1 for electrons, against a measured 1.2 and 2.8 (Supardan and colleagues, 2019)."], "quench_ps": 15.3, "partly_crystallised": false, "density_g_cm3": 1.856, "optical_permittivity_zz": 2.08, "gap_ev": {"r2scan": 5.285, "hse06": 6.327, "dielectric_dependent_pbe0": 9.329, "dielectric_dependent_pbe0_with_vibrations": 9.06}, "cations": {"B": {"anions_around": 3.023, "median_bond_angstrom": 1.372}, "Mg": {"anions_around": 5.091, "median_bond_angstrom": 2.04}}, "largest_force_left_ev_angstrom": 0.031, "structure_from_learned_potential": {"lattice_angstrom": [[12.08, 0.0, 0.0], [0.0, 12.08, 0.0], [0.0, 0.0, 12.08]], "sites_fractional": [["B", 0.5559, 0.8789, 0.5918], ["B", 0.7984, 0.4386, 0.1788], ["B", 0.5535, 0.7172, 0.4774], ["O", 0.9587, 0.8578, 0.0586], ["O", 0.7688, 0.249, 0.8281], ["B", 0.199, 0.1299, 0.5244], ["B", 0.9014, 0.2831, 0.2777], ["B", 0.8173, 0.8184, 0.8258], ["Mg", 0.0871, 0.1582, 0.3525], ["O", 0.6624, 0.0871, 0.967], ["O", 0.8179, 0.9776, 0.5755], ["B", 0.2735, 0.5997, 0.4376], ["O", 0.8444, 0.6664, 0.4476], ["O", 0.5894, 0.2833, 0.6669], ["O", 0.5569, 0.9672, 0.8475], ["O", 0.6989, 0.6014, 0.8014], ["O", 0.0801, 0.0016, 0.8337], ["O", 0.228, 0.0679, 0.6127], ["B", 0.5829, 0.4665, 0.1608], ["O", 0.9121, 0.4874, 0.4068], ["B", 0.9686, 0.3958, 0.4372], ["O", 0.1622, 0.2413, 0.2366], ["Mg", 0.3439, 0.4665, 0.5713], ["O", 0.8526, 0.8427, 0.7177], ["O", 0.8874, 0.4931, 0.1341], ["B", 0.4582, 0.0029, 0.0782], ["O", 0.5287, 0.5302, 0.2447], ["O", 0.0352, 0.3965, 0.5283], ["O", 0.3189, 0.8533, 0.2758], ["Mg", 0.6001, 0.9684, 0.3597], ["O", 0.4537, 0.3787, 0.9046], ["O", 0.5903, 0.5212, 0.9436], ["O", 0.9084, 0.9975, 0.9297], ["B", 0.6389, 0.9214, 0.1393], ["O", 0.4382, 0.9867, 0.3593], ["O", 0.6946, 0.4718, 0.1556], ["B", 0.0095, 0.9413, 0.4646], ["B", 0.7368, 0.0711, 0.0484], ["O", 0.3141, 0.5025, 0.4009], ["O", 0.5532, 0.9355, 0.0547], ["B", 0.51, 0.0716, 0.6389], ["B", 0.2328, 0.4642, 0.8174], ["O", 0.6367, 0.9171, 0.5115], ["O", 0.4995, 0.492, 0.5623], ["Mg", 0.3937, 0.2347, 0.9679], ["B", 0.5809, 0.5916, 0.3278], ["O", 0.337, 0.5011, 0.7868], ["O", 0.327, 0.2478, 0.1112], ["O", 0.0114, 0.023, 0.4019], ["B", 0.734, 0.6484, 0.432], ["B", 0.7515, 0.5743, 0.7004], ["B", 0.6621, 0.1985, 0.648], ["O", 0.155, 0.664, 0.9746], ["B", 0.0107, 0.2937, 0.8022], ["Mg", 0.9326, 0.7258, 0.6167], ["B", 0.625, 0.8902, 0.7979], ["O", 0.6859, 0.5147, 0.6259], ["B", 0.3859, 0.9451, 0.2706], ["O", 0.6914, 0.5854, 0.3467], ["O", 0.9507, 0.5357, 0.9536], ["B", 0.9326, 0.5918, 0.449], ["O", 0.3931, 0.9966, 0.1657], ["O", 0.8548, 0.6018, 0.6815], ["B", 0.2082, 0.2694, 0.8532], ["O", 0.4939, 0.7889, 0.5375], ["O", 0.6143, 0.8744, 0.2325], ["B", 0.1285, 0.3287, 0.5526], ["O", 0.9359, 0.2776, 0.7205], ["O", 0.1206, 0.2186, 0.5254], ["B", 0.8268, 0.2499, 0.7305], ["B", 0.7304, 0.9874, 0.5022], ["O", 0.938, 0.1886, 0.2274], ["B", 0.8559, 0.9537, 0.6765], ["B", 0.9492, 0.9662, 0.0304], ["O", 0.4696, 0.9727, 0.6052], ["O", 0.2308, 0.3726, 0.8895], ["O", 0.1385, 0.5086, 0.7807], ["Mg", 0.0652, 0.6422, 0.8388], ["O", 0.2719, 0.6836, 0.3544], ["O", 0.7721, 0.2195, 0.6369], ["O", 0.6058, 0.8504, 0.6962], ["O", 0.0257, 0.626, 0.4963], ["B", 0.9048, 0.1276, 0.1376], ["O", 0.2456, 0.6162, 0.5451], ["O", 0.8914, 0.7641, 0.8952], ["O", 0.9912, 0.3539, 0.8948], ["O", 0.6643, 0.7044, 0.4993], ["O", 0.4094, 0.3404, 0.7152], ["O", 0.4384, 0.1565, 0.6625], ["Mg", 0.3337, 0.9861, 0.4944], ["B", 0.734, 0.3257, 0.9045], ["O", 0.5109, 0.6605, 0.3848], ["O", 0.9077, 0.0307, 0.739], ["B", 0.914, 0.4304, 0.9225], ["B", 0.2453, 0.2433, 0.1748], ["B", 0.5509, 0.4114, 0.9718], ["O", 0.817, 0.3464, 0.2416], ["O", 0.2861, 0.597, 0.1213], ["O", 0.73, 0.0488, 0.4116], ["B", 0.2217, 0.6314, 0.0473], ["B", 0.913, 0.7691, 0.008], ["O", 0.9727, 0.0419, 0.1114], ["O", 0.0141, 0.8558, 0.5262], ["O", 0.2106, 0.3838, 0.5985], ["O", 0.2521, 0.8464, 0.4645], ["O", 0.4622, 0.0764, 0.9907], ["Mg", 0.361, 0.5683, 0.2587], ["O", 0.5389, 0.493, 0.758], ["Mg", 0.1503, 0.7576, 0.5604], ["Mg", 0.1884, 0.0876, 0.7639], ["O", 0.2754, 0.1826, 0.8676], ["B", 0.5691, 0.0217, 0.9483], ["B", 0.4295, 0.4258, 0.7979], ["O", 0.6223, 0.0928, 0.64], ["O", 0.2347, 0.1022, 0.423], ["B", 0.5744, 0.4977, 0.6391], ["O", 0.9633, 0.3014, 0.3724], ["O", 0.6329, 0.3231, 0.9486], ["B", 0.9068, 0.571, 0.0543], ["O", 0.736, 0.9756, 0.1125], ["B", 0.6113, 0.5425, 0.8378], ["B", 0.2813, 0.7982, 0.3689], ["B", 0.479, 0.2606, 0.6826], ["O", 0.0757, 0.702, 0.6921], ["O", 0.7157, 0.8511, 0.8604], ["B", 0.9723, 0.0085, 0.8338], ["O", 0.5182, 0.4135, 0.0887], ["O", 0.8043, 0.413, 0.93], ["O", 0.8109, 0.1521, 0.0788], ["O", 0.897, 0.6798, 0.0754], ["O", 0.1124, 0.2445, 0.7899], ["Mg", 0.1102, 0.5433, 0.621]]}, "structure_after_r2scan": {"lattice_angstrom": [[12.291, -0.06, -0.05], [-0.06, 12.335, 0.2], [-0.05, 0.2, 11.658]], "sites_fractional": [["B", 0.552, 0.8814, 0.5837], ["B", 0.7984, 0.4321, 0.1778], ["B", 0.5548, 0.7227, 0.4702], ["O", 0.9392, 0.8496, 0.0758], ["O", 0.7759, 0.2488, 0.8309], ["B", 0.2016, 0.1376, 0.5211], ["B", 0.897, 0.2788, 0.2786], ["B", 0.8014, 0.8195, 0.8301], ["Mg", 0.0818, 0.1616, 0.3504], ["O", 0.6596, 0.0902, 0.9606], ["O", 0.8153, 0.9739, 0.5664], ["B", 0.2753, 0.6141, 0.4457], ["O", 0.8401, 0.6593, 0.4602], ["O", 0.5973, 0.2769, 0.6647], ["O", 0.5536, 0.9783, 0.8342], ["O", 0.6932, 0.6062, 0.7994], ["O", 0.0746, 0.9963, 0.8339], ["O", 0.2304, 0.0764, 0.6144], ["B", 0.59, 0.4614, 0.1684], ["O", 0.9084, 0.4861, 0.409], ["B", 0.969, 0.3975, 0.4358], ["O", 0.1514, 0.246, 0.2261], ["Mg", 0.3506, 0.4694, 0.577], ["O", 0.8406, 0.8374, 0.7179], ["O", 0.8884, 0.4786, 0.1269], ["B", 0.4524, 0.0105, 0.0662], ["O", 0.5345, 0.5233, 0.2507], ["O", 0.0412, 0.3986, 0.5255], ["O", 0.3083, 0.8682, 0.2748], ["Mg", 0.5906, 0.9753, 0.3515], ["O", 0.4646, 0.3713, 0.9072], ["O", 0.5915, 0.5175, 0.9484], ["O", 0.9077, 0.9915, 0.9364], ["B", 0.6249, 0.9212, 0.135], ["O", 0.432, 0.9974, 0.3522], ["O", 0.6996, 0.4763, 0.1635], ["B", 0.0101, 0.9416, 0.4731], ["B", 0.7296, 0.0689, 0.0476], ["O", 0.3187, 0.5212, 0.4103], ["O", 0.5434, 0.9427, 0.045], ["B", 0.5131, 0.072, 0.6284], ["B", 0.2471, 0.4568, 0.8147], ["O", 0.6344, 0.9194, 0.5044], ["O", 0.5062, 0.4922, 0.5555], ["Mg", 0.3885, 0.237, 0.9677], ["B", 0.5849, 0.5845, 0.3337], ["O", 0.3499, 0.4898, 0.7786], ["O", 0.3264, 0.2472, 0.1173], ["O", 0.0144, 0.027, 0.4136], ["B", 0.7315, 0.6448, 0.4429], ["B", 0.7525, 0.5731, 0.7035], ["B", 0.666, 0.1933, 0.6429], ["O", 0.1653, 0.6631, 0.9863], ["B", 0.0122, 0.2928, 0.7984], ["Mg", 0.9328, 0.7199, 0.6256], ["B", 0.6164, 0.8963, 0.7932], ["O", 0.691, 0.5145, 0.6237], ["B", 0.3773, 0.9558, 0.2636], ["O", 0.6906, 0.5753, 0.3628], ["O", 0.9562, 0.5375, 0.9469], ["B", 0.9272, 0.5872, 0.4555], ["O", 0.384, 0.0022, 0.152], ["O", 0.8565, 0.595, 0.692], ["B", 0.2088, 0.2644, 0.8534], ["O", 0.493, 0.7938, 0.5238], ["O", 0.5951, 0.8731, 0.2303], ["B", 0.1348, 0.3338, 0.5489], ["O", 0.9385, 0.2653, 0.7175], ["O", 0.1278, 0.2268, 0.5208], ["B", 0.83, 0.2437, 0.7294], ["B", 0.7284, 0.9861, 0.4906], ["O", 0.9316, 0.1831, 0.2348], ["B", 0.8501, 0.9461, 0.6724], ["B", 0.9357, 0.957, 0.0446], ["O", 0.4703, 0.9758, 0.5954], ["O", 0.243, 0.3634, 0.8872], ["O", 0.1564, 0.5085, 0.7834], ["Mg", 0.0806, 0.6291, 0.8502], ["O", 0.2775, 0.6988, 0.3599], ["O", 0.7748, 0.2118, 0.6348], ["O", 0.5945, 0.849, 0.6939], ["O", 0.0198, 0.6215, 0.5012], ["B", 0.8943, 0.1181, 0.1482], ["O", 0.2417, 0.6272, 0.5542], ["O", 0.8666, 0.7643, 0.9072], ["O", 0.9953, 0.3636, 0.8829], ["O", 0.6625, 0.7097, 0.4989], ["O", 0.4212, 0.3337, 0.7115], ["O", 0.4451, 0.1567, 0.6495], ["Mg", 0.3296, 0.9961, 0.4923], ["B", 0.7421, 0.3302, 0.8992], ["O", 0.5157, 0.6613, 0.3769], ["O", 0.9033, 0.0185, 0.7371], ["B", 0.9181, 0.4368, 0.9084], ["B", 0.2398, 0.2457, 0.1731], ["B", 0.5609, 0.4052, 0.9771], ["O", 0.8116, 0.3366, 0.239], ["O", 0.3154, 0.6139, 0.1249], ["O", 0.7267, 0.0475, 0.3954], ["B", 0.2404, 0.6394, 0.056], ["B", 0.9002, 0.7629, 0.0192], ["O", 0.9556, 0.0296, 0.1296], ["O", 0.0132, 0.8535, 0.5336], ["O", 0.2155, 0.3882, 0.5961], ["O", 0.2491, 0.8555, 0.472], ["O", 0.4623, 0.0864, 0.9777], ["Mg", 0.3816, 0.5945, 0.2736], ["O", 0.5468, 0.4853, 0.7564], ["Mg", 0.1514, 0.7642, 0.5735], ["Mg", 0.1823, 0.0858, 0.7685], ["O", 0.2697, 0.1764, 0.8725], ["B", 0.5659, 0.0299, 0.938], ["B", 0.4423, 0.4169, 0.795], ["O", 0.6241, 0.0914, 0.6298], ["O", 0.2313, 0.1088, 0.4159], ["B", 0.5811, 0.4961, 0.6345], ["O", 0.9625, 0.3055, 0.3709], ["O", 0.6463, 0.3273, 0.9514], ["B", 0.9109, 0.5633, 0.0525], ["O", 0.7231, 0.9726, 0.1124], ["B", 0.612, 0.5413, 0.8391], ["B", 0.278, 0.8109, 0.3734], ["B", 0.4879, 0.2562, 0.6757], ["O", 0.0741, 0.698, 0.7024], ["O", 0.704, 0.8599, 0.8613], ["B", 0.9682, 0.0004, 0.8358], ["O", 0.531, 0.401, 0.098], ["O", 0.8098, 0.4212, 0.9096], ["O", 0.8046, 0.1444, 0.0835], ["O", 0.9016, 0.6669, 0.0822], ["O", 0.1121, 0.2446, 0.7917], ["Mg", 0.1138, 0.5443, 0.6206]]}, "run_times": ["r²SCAN and HSE06 on the channel's crystal in our DFT code (4 atoms): 11 s on 16 vCPUs (Intel Xeon).", "melt, quench and vibrations of the glass with PET-MAD, 6 runs (132 atoms): 3,527 to 3,620 s each on 4 vCPUs (AMD EPYC).", "r²SCAN relaxation of the glass in our DFT code, 6 runs (132 atoms): 134 to 739 s each on 16 vCPUs (AMD EPYC, Intel Xeon).", "levels of the glass in our DFT code, once with HSE06 and twice with dielectric-dependent PBE0, 6 runs (132 atoms): 233 to 580 s each on 16 vCPUs (AMD EPYC, Intel Xeon).", "melt and quench of the insulator on the channel with PET-MAD, 10 runs (321 atoms): 1,649 to 3,174 s each on 16 vCPUs (AMD EPYC, Intel Xeon).", "r²SCAN relaxation of the stack in our DFT code, 10 runs (411 atoms): 580 to 1,774 s each on 16 vCPUs (Intel Xeon)."]}